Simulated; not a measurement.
{"formula": "KRhIO6", "space_group": "P312", "property": "electric field gradients and quadrupole couplings", "method": {"name": "r²SCAN", "program": "our DFT code", "known_error": "In our tests on 74 crystals, none a known magnet or with a U, 83 quadrupole couplings lay typically 10% from the measured ones, but small ones can be far off, and in four salts with nearly degenerate d orbitals Fe's Mössbauer splittings were mostly 1.6 to 3 times too large."}, "notes": ["The gradients are for atoms at rest. Vzz is the tensor's principal value of largest size. A coupling is the size of eQVzz/h, for the isotope's tabulated quadrupole moment Q (Stone, IAEA, INDC(NDS)-0833, 2021).", "Spin–orbit coupling is left out, which can move the gradients at and beside I. In our tests it moved some heavy elements' by next to nothing, and Bi's in Bi₂Se₃ by over half.", "The remaining notes are on the crystal's structure and ground state.", "The magnetic orders were compared without spin–orbit coupling, which is strong on Rh, and can change which is lowest.", "r²SCAN can choose the wrong magnetic order, or give one to a crystal that really has none."], "caution": "Some of these results are doubtful; see the notes after them.", "structure": {"cell": {"a": 5.168, "c": 6.005}, "sites": [["K", "1a", 0, 0, 0], ["Rh", "1d", "1/3", "2/3", 0.5], ["I", "1f", "2/3", "1/3", 0.5], ["O", "6l", 0.3818, 0.0116, 0.6793]], "relaxed_in": "r²SCAN", "starting_structure": "a calculated one, made by putting other elements into a structure from the Materials Project or the Crystallography Open Database and relaxing it with the learned potential PET-OMat"}, "values": {"sites": {"K": {"Vzz_1e21_V_per_m2": -2.46, "asymmetry": 0.12, "isotope": "39K", "quadrupole_coupling_size_MHz": 3.59, "highest_NQR_line_MHz": 1.8}, "Rh": {"Vzz_1e21_V_per_m2": -16.9, "asymmetry": 0.31}, "I": {"Vzz_1e21_V_per_m2": 9.53, "asymmetry": 0.1, "Vzz_axis": "at 69° to its shortest bond (to O)", "isotope": "127I", "quadrupole_coupling_size_MHz": 159, "highest_NQR_line_MHz": 47.5}, "O": {"Vzz_1e21_V_per_m2": -13.5, "asymmetry": 0.94, "isotope": "17O", "quadrupole_coupling_size_MHz": 8.36, "highest_NQR_line_MHz": 2.23}}}, "ground_state": {"method": "r²SCAN", "program": "our DFT code", "energy_above_hull_meV_per_atom": 41, "magnetic_order": "ferromagnetic", "kind_of_order_is_decided_in_this_method": false}, "repeats": [{"of": "a calculation of field gradients", "report": ["Electric field gradients at I, by VASP in r²SCAN, for the crystal at rest. Vzz is the tensor's principal value of largest size, in 10²¹ V/m², and η its asymmetry. C_Q is the size of eQVzz/h, for ¹²⁷I, which has spin 5/2 and Q = −688 mb. Every atom is held where it was in our DFT code's calculation of the field gradients.", "I: Vzz = +9.43 at 68° to its shortest bond (to O) and η = 0.10, so ¹²⁷I has C_Q = 157 MHz and its highest NQR line at 47.0 MHz.", "Vzz at other sites: K −2.40, Rh −13.8, O −13.8 to +10.5 (with η = 0.95, so of unsure sign).", "Spin–orbit coupling is left out, which can move the gradients at and beside I.", "In our tests in r²SCAN, gradients of over 10²¹ V/m² differed between the two codes by 2.5% in the median, and by 14% or more at one site in ten.", "The number of sites follows from the structure, which the repeat holds, so it isn't checked."]}], "notes_on_the_results": {"notes": ["By Löwdin's projections, I's p orbital along the axis of Vzz holds 0.83 electrons, and the two across it 0.84 each on average. These counts move charge from anions to cations, so they compare only between sites with like neighbours, and to about 0.03 electron. In our tests an imbalance of under 0.2 electron followed the gradient poorly.", "The gradients are those of the magnetic state, whose order, uneven filling of the orbitals or slight distortion can give a site a gradient or an asymmetry that the structure's symmetry forbids. Where it makes a site's atoms differ, the largest is given. Vzz runs from −13.5 to +10.2 at O. An NQR line leaves out the hyperfine field of that order, which would split it.", "Where the asymmetry is near 1, Vzz's sign and axis say little.", "The remaining notes are on the crystal's structure and ground state.", "The magnetic order is undecided, since the lowest states are too close to rank with confidence.", "A distortion to a lower symmetry strains the crystal by up to 1.7% and shifts atoms by up to 0.06 Å, which is averaged out in the structure that is given.", "Without a U, the gap in r²SCAN of a compound with moments on an open d shell can be several times too narrow."]}, "run_times": {"this_property": ["Our DFT code, r²SCAN single point with electric field gradients (9 atoms, 294 k-points, spin-polarised): 29 s on 16 vCPUs (AMD EPYC).", "Our DFT code, r²SCAN single point (9 atoms, 294 k-points, spin-polarised): 18 s on 16 vCPUs (Intel Xeon).", "Together these used 13 vCPU-minutes."]}}